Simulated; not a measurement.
{"formula": "Sr2Pd4In3Bi", "space_group": "P-4m2", "property": "relaxed structure and formation energy", "method": {"name": "r²SCAN", "program": "our DFT code", "known_error": "On alloys and other crystals with few anions or none in our tests, it missed measured formation enthalpies by 0.05 eV per atom and volumes by 1.5% on average. Its competing phases and elements may have used any of our builds. Put on one zero, their energies agreed within 0.13 meV per atom in nine of ten, but about one magnetic run in fifty ended in another state."}, "notes": ["A learned potential took the relaxation's first steps, and DFT finished it. No distortion of lower symmetry was looked for, except any that an order of spins or orbitals brings, so the crystal may be unstable against one.", "The values with spin–orbit coupling rest on a further run, with no atom moved. All the others leave it out. In our tests on six compounds, our DFT code and VASP differed by 0.01 eV per atom on average in the coupling's effect on the formation energy.", "The hull is built from a list of measured and predicted phases of these elements, in the same method. Most of those were relaxed by a learned potential and then loosely by DFT, which in a few left the potential's cell as it was.", "In our tests the cohesive energies of 22 transition metals missed by 0.4 eV per atom on average, and a compound carries its elements' errors in proportion.", "Without spin–orbit coupling, which lowers free atoms of Tl, Pb, Bi and Po, the cohesive energy is too high.", "The states at the Fermi level are averaged over about 0.1 eV.", "A label such as Pd1 counts that element's sites, in the structure's order.", "Our list of phases has no other structure of this formula, so none was compared."], "values": {"formation_energy_eV_per_atom": -0.661, "energy_above_hull_meV_per_atom": 100, "cohesive_energy_eV_per_atom": 3.61, "band_gap_eV": 0.0, "states_at_fermi_level_per_eV_per_atom": 0.39, "unenhanced_sommerfeld_coefficient_mJ_per_K2_per_mol_of_atoms": 0.91, "density_g_per_cm3": 7.97, "volume_Å3_per_atom": 24.05, "magnetic_order": "none", "formation_energy_with_spin_orbit_eV_per_atom": -0.65, "band_gap_with_spin_orbit_eV": 0.0, "states_at_fermi_level_with_spin_orbit_per_eV_per_atom": 0.4, "dimensions_of_bonding": 3, "is_polar": false, "nearest_neighbours_Å": {"Pd–In": 2.65, "Pd–Bi": 2.77, "Sr–Pd": 3.46}, "neighbours": {"Sr": "8 Pd (4 at 3.46 and 4 at 3.64 Å), 7 In (4 at 3.61, 2 at 3.67 and 1 at 3.73 Å) and 2 Bi at 3.67 Å", "Pd1 and Pd2": "4 In at 2.68 Å, 4 Pd at 3.37 Å and 4 Sr at 3.46 Å", "Pd3": "3 In (1 at 2.65 and 2 at 2.77 Å), 2 Bi at 2.77 Å and 4 Sr at 3.64 Å", "In1": "4 Pd at 2.77 Å, 4 Bi at 3.37 Å and 4 Sr at 3.67 Å [distorted cuboctahedron]", "In2": "5 Pd (1 at 2.65 and 4 at 2.68 Å) and 5 Sr (4 at 3.61 and 1 at 3.73 Å)", "Bi": "4 Pd at 2.77 Å, 4 In at 3.37 Å and 4 Sr at 3.67 Å [distorted cuboctahedron]"}, "lowest_mixture_of_other_formulas": [{"formula": "SrPd3In2", "space_group": "P6mm", "share_of_atoms": 0.4, "formation_energy_eV_per_atom": -0.719, "structure_is_from": "our own calculations"}, {"formula": "Pd13In9", "space_group": "P-3m1", "share_of_atoms": 0.279, "formation_energy_eV_per_atom": -0.588, "structure_is_by_analogy": true}, {"formula": "Sr4Bi3", "space_group": "Pbam", "share_of_atoms": 0.233, "formation_energy_eV_per_atom": -1.114, "structure_is_by_analogy": true}, {"formula": "Pd2In3", "space_group": "P-3m1", "share_of_atoms": 0.087, "formation_energy_eV_per_atom": -0.556, "structure_is_from": "the Materials Project"}], "energy_above_that_mixture_meV_per_atom": 100}, "structure": {"cell": {"a": 4.766, "c": 10.588}, "sites": [["Sr", "2g", 0, 0.5, 0.2366], ["Pd", "1a", 0, 0, 0], ["Pd", "1b", 0.5, 0.5, 0], ["Pd", "2g", 0, 0.5, 0.6338], ["In", "1c", 0.5, 0.5, 0.5], ["In", "2g", 0, 0.5, 0.8845], ["Bi", "1d", 0, 0, 0.5]], "relaxed_in": "r²SCAN", "before_relaxation": {"source": "a calculated one from the Alexandria database", "space_group": "P-4m2", "cell": {"a": 4.818, "c": 10.639}, "sites": [["Sr", "2g", 0, 0.5, 0.2359], ["Pd", "1a", 0, 0, 0], ["Pd", "1b", 0.5, 0.5, 0], ["Pd", "2g", 0, 0.5, 0.6333], ["In", "1c", 0.5, 0.5, 0.5], ["In", "2g", 0, 0.5, 0.8839], ["Bi", "1d", 0, 0, 0.5]]}}, "notes_on_the_results": {"notes": ["The formation energy is relative to fcc Sr (ferromagnetic in r²SCAN, unlike the real metal; the moments lower that metal by about 8 meV per Sr atom), fcc Pd (ferromagnetic in r²SCAN, unlike the real metal; the moments lower that metal by about 10 meV per Pd atom), tetragonal In and rhombohedral Bi.", "The Sr₄Bi₃ in the mixture lies 25 meV per atom below a measured form, which is in space group I-43d (COD 4344124).", "No lower state came from starting with parallel spins."]}, "run_times": {"relaxation_and_ground_state": ["The learned potential PET-MAD, first guess at the structure, which DFT may not use (10 atoms): 13 s on 4 vCPUs (AMD EPYC).", "Our DFT code, r²SCAN single point, 5 runs (10 atoms): from 14 s (128 k-points, light settings) to 31 s (384 k-points) on 4 vCPUs (AMD EPYC), summing to 1.8 min.", "Our DFT code, r²SCAN relaxation (10 atoms, 192 k-points, 5 steps): 13 s on 16 vCPUs (AMD EPYC).", "Our DFT code, r²SCAN single point with band energies (10 atoms, 192 k-points, bands at 121 k-points): 20 s on 16 vCPUs (AMD EPYC).", "Our DFT code, r²SCAN single point with density of states (10 atoms, 72 k-points, 576-point k-mesh for the density of states): 23 s on 4 vCPUs (AMD EPYC).", "Our DFT code, r²SCAN+SOC single point with density of states (10 atoms, 72 k-points, 576-point k-mesh for the density of states): 30 s on 16 vCPUs (AMD EPYC).", "Together these used 27 vCPU-minutes."]}}